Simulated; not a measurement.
{"formula": "YScO2", "space_group": "R-3m", "property": "electric field gradients and quadrupole couplings", "method": {"name": "r²SCAN", "program": "dft", "known_error": "In our tests on 74 crystals, 83 quadrupole couplings of various elements lay typically 10% from the measured ones, and within 25% four times in five, though small ones can be far off."}, "notes": ["The gradients are for atoms at rest. Vzz is the tensor's principal value of largest size. A coupling is the size of eQVzz/h, for the isotope's tabulated quadrupole moment Q (Stone, IAEA, INDC(NDS)-0833, 2021)."], "caution": "Some of these results are doubtful; see the notes after them.", "values": {"sites": {"Y": {"Vzz_1e21_V_per_m2": 10.0, "asymmetry": 0.0}, "Sc": {"Vzz_1e21_V_per_m2": -14.9, "asymmetry": 0.0, "Vzz_axis": "along c (towards a neighbouring O)", "isotope": "45Sc", "quadrupole_coupling_size_MHz": 79.5, "highest_NQR_line_MHz": 17.0}, "O": {"Vzz_1e21_V_per_m2": -1.78, "asymmetry": 0.0, "isotope": "17O", "quadrupole_coupling_size_MHz": 1.1, "highest_NQR_line_MHz": 0.331}}}, "structure": {"cell": {"a": 3.559, "c": 18.275}, "sites": [["Y", "3a", 0, 0, 0], ["Sc", "3b", 0, 0, 0.5], ["O", "6c", 0, 0, 0.3898]], "relaxed_in": "r²SCAN", "starting_structure": "a calculated one from the Materials Project"}, "ground_state": {"method": "r²SCAN", "program": "dft", "energy_above_hull_meV_per_atom": 68, "magnetic_order": "none"}, "notes_on_the_results": {"notes": ["At Y and O, a coarser mesh of k-points may change the gradient by up to a quarter, or by 0.04 × 10²¹ V/m² where it is small.", "The remaining notes are on the crystal's structure and ground state.", "The ground state's bands, in r²SCAN, touch or overlap only slightly, and that functional can close a real gap."]}, "run_times": {"this_property": ["r²SCAN single point with electric field gradients, 2 runs (4 atoms): 8 s (6,912 k-points) and 12 s (16,384 k-points) on 16 vCPUs (AMD EPYC)."]}}